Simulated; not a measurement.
{"formula": "Ag2HgSnSe3S", "space_group": "Cm", "property": "orbital make-up of the electronic states", "method": {"name": "r²SCAN+rVV10, with Löwdin's projections of the states", "program": "our DFT code", "known_error": "In our tests on 61 crystals, our DFT code and VASP agreed within 0.05 eV on a centre and 1 point on a share nine times in ten, but another choice of orbitals often changes a share by 10 to 60% of itself, and typically moves a centre by 0.1 eV, or by 0.3 for an early metal's d and 0.7 for a metal's p."}, "notes": ["Our DFT code projects the states on free atoms' orbitals, made orthogonal by Löwdin's method, and our own script averages over energy, so counts and shares are approximate.", "A shell's centre is the mean energy of the middle 80% of its filled states, over all its element's atoms, and its marks are the means around their 10% and 90% points. Its count includes its share of the bonds, so a formally empty shell has one too.", "Energies are from the valence-band top, and states are counted down to −12 eV, or −17 for Hg 5d, Sn 5s, Sn 5p, Se 4p and S 3p. A shell may have gaps between its marks, so its centre is a mean and needn't be a level. Weight in a distant band can pull a mark far out, and the centre too.", "The shares of the highest filled and the lowest empty state are means over any states that are degenerate with them. Those within 0.3 eV can differ, since a flatter band nearby can outweigh that state.", "The rest of the states lies in shells that aren't named, such as most elements' outer s, or in no orbital, as between the atoms. Most metals' empty p shells aren't projected on, so their neighbours' counts and shares take in part of that weight.", "These states are calculated without spin–orbit coupling, which would split Hg 5d, Se 4p and Sn 5p, and could mix or swap the make-up of the band edges.", "The remaining notes are on the crystal's structure and ground state.", "The ground state's two gaps alone don't show whether spin–orbit coupling has inverted the bands.", "r²SCAN+rVV10 puts Cu's and Ag's filled d levels too high, so such a compound's gap is typically 0.6 to 1.1 eV too narrow, and can close."], "caution": "Some of these results are doubtful; see the notes after them.", "structure": {"cell": {"a": 8.327, "b": 8.425, "c": 7.347, "beta": 124.24}, "sites": [["Ag", "4b", 0, 0.2289, 0], ["Hg", "2a", 0.5323, 0, 0.483], ["Sn", "2a", 1.0214, 0, 0.4844], ["Se", "2a", 0.6492, 0, 0.2161], ["Se", "4b", 0.1242, 0.242, 0.7357], ["S", "2a", 0.1463, 0, 0.2558]], "relaxed_in": "r²SCAN+rVV10", "starting_structure": "a calculated one from the Open Quantum Materials Database"}, "values": {"filled_shells": {"Ag 4d": {"electrons_per_atom": 9.8, "centre_eV": -3.38, "lower_mark_eV": -4.5, "upper_mark_eV": -1.5}, "Hg 5d": {"electrons_per_atom": 10.0, "centre_eV": -6.85, "lower_mark_eV": -7.2, "upper_mark_eV": -5.7}, "Sn 5s": {"electrons_per_atom": 1.3, "centre_eV": -8.54, "lower_mark_eV": -13.9, "upper_mark_eV": -5.0}, "Sn 5p": {"electrons_per_atom": 2.0, "centre_eV": null, "lower_mark_eV": null, "upper_mark_eV": -2.0}, "Se 4p": {"electrons_per_atom": 4.7, "centre_eV": -2.89, "lower_mark_eV": -5.8, "upper_mark_eV": -0.7}, "S 3p": {"electrons_per_atom": 4.8, "centre_eV": -3.25, "lower_mark_eV": -6.1, "upper_mark_eV": -0.8}}, "shares_within_0.3_eV_of_the_valence_band_top_percent": {"Se 4p": 59, "Ag 4d": 23, "S 3p": 13, "Hg 5d": 1, "Sn 5p": 1, "the rest": 3}, "shares_within_0.3_eV_of_the_conduction_band_bottom_percent": {"Se 4p": 40, "Ag 4d": 10, "Sn 5s": 9, "S 3p": 5, "Hg 5d": 1, "the rest": 34}, "shares_of_the_highest_filled_state_percent": {"Se 4p": 51, "Ag 4d": 25, "S 3p": 21, "Hg 5d": 2, "the rest": 2}, "shares_of_the_lowest_empty_state_percent": {"Se 4p": 44, "Ag 4d": 13, "Sn 5s": 7, "S 3p": 2, "the rest": 32}}, "ground_state": {"method": "r²SCAN+rVV10", "program": "our DFT code", "energy_above_hull_meV_per_atom": 24, "magnetic_order": "none"}, "notes_on_the_results": {"notes": ["Part of Sn 5p lies far down, among the s bands, which pull its lower mark down to −13.3 eV, and can pull its centre too, which comes out at −5.68 eV, so neither is given as a value.", "At the conduction-band bottom the band is so light that few k-points lie near it, so the shares within 0.3 eV of it may be off by 10 points."]}, "run_times": {"this_property": ["Our DFT code, r²SCAN+rVV10 single point with density of states (8 atoms, 180 k-points, 1,089-point k-mesh for the density of states): 54 s on 16 vCPUs (Intel Xeon)."]}}